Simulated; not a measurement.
{"fragment": "Ru(CO)4", "formula": "RuC4O4", "covered_by": "I*, 4 in the cell, or 4.1 a nm²", "face": "CsCl-type RuSi(110)", "about": "Part of a network of reactions for the thermal atomic layer deposition of RuSi on itself. The slab was cut from the crystal at rev-vdW-DF2's lattice (a = 2.931 Å), and is 6.3 Å thick, with its lowest 50% of atoms held and Ru and Si outermost. In rev-vdW-DF2 it had the lowest surface energy of 8 endings of 5 low-index faces that aren't polar, each in its smallest cell, at chemical potentials midway between those of the film's equilibria with its two neighbouring solids. In rev-vdW-DF2's tests of this slab with Cl, CO and an adatom, a finer k-mesh than the energies' moved an energy of adsorption by up to 0.03 eV (1.5%), a wider cell (where the site was the same) by 0.02 eV (1.1%), and more held layers by 0.04 eV (2.2%), where the percentages are of those energies' mean size. The film is taken to be this form of the crystal, though it may grow in another, or be amorphous.", "method": "Plane-wave PAW DFT in our DFT code. rev-vdW-DF2 made the structures and vibrations, from starts that learned potentials proposed, and r²SCAN+rVV10, optB88-vdW and RPBE are single points on those structures. optB88-vdW is close kin to rev-vdW-DF2, so their agreement shows little. RPBE has no dispersion, so it binds large fragments too weakly, to the slab and to each other. A star marks what is adsorbed. Energies are electronic, with no zero-point energy unless they say so. PET-MAD ran with D3 dispersion. The slab is Ru32Si32, with its lowest 32 atoms held, in a cell of 0.97 nm² by 25 Å, with a dipole correction. Its k-mesh is 2×2 shifted for structures and 3×3 for energies, which are extrapolated from a Gaussian smearing of 0.2 eV. Each energy had a search for lower electronic states. rev-vdW-DF2's also tested for a magnet, and the other methods have spin only where it found one. In a bond or a structure the slab's atoms are marked (s) and the layer's (l), and z is from the slab's highest atom under the layer alone. Atoms count as bonded within 1.22 times the sum of their covalent radii plus 0.1 Å, and hollows of different stacking aren't told apart. Wavenumbers are with the slab held still, so by the reduced mass the stretch of a bond to one of its atoms is too low, by up to about half where that atom is much the lighter. The layer is held still too, so the stretch of a heavy atom's bond to one of its light atoms can be several times too low. The layer's copies are spectators, and whatever the equation names is added to them. Every structure has that same count, which stay whole on the slab but are arranged anew, and its energy is taken against the layer alone, as its own search arranged it, which needn't be the lowest way. What is added can squeeze the spectators into the rest of a small cell, which can cost more than on a wide face at this coverage. Only a metal atom that is added, bare or in a complex, may bond to spectators, and not if one of its ligands is their like. Any other bond to one counts as another species, and so as another step. Whether such a layer would form, or last at a process's temperature, isn't tested here.", "the_layer_alone_in_rev-vdW-DF2": {"copies_by_their_bonds": {"I to 2 Ru and 1 Si": 4}}, "known_errors": ["Against 9 binding energies of H, O and small molecules on Ru, Rh and Ir, derived from measurements, the mean absolute error was 0.33 eV (29% of the mean size) in rev-vdW-DF2, 0.49 (43%) in r²SCAN+rVV10, 0.33 (29%) in optB88-vdW and 0.29 (25%) in RPBE. In rev-vdW-DF2, all of them were too strong. RPBE's error is mostly that of NH₃ and two alkanes, which it binds too weakly or not at all. In rev-vdW-DF2, 7 differences between them of over 0.2 eV (0.61 on average) were 25% off, and 100% had the right sign. So rev-vdW-DF2 missed our pass mark (0.2 eV and 25%, with differences under 50% off and 85% right in sign). Trends between faces are barely tested. No measured case had a halogen, a precursor or a large ligand, or was on Mo or a compound.", "In all 26 whole reactions that were checked against tabulated enthalpies (of metal halides, carbonyls and RuO₄), all four methods put the way from the gaseous precursor to the film too far uphill, by a mean 1.6 to 1.9 eV a molecule (47% to 57% of the mean size). Their spread doesn't show this error, and how it's shared among the steps is unknown.", "That check is of clean faces. Among spectators only two values were checked, water's binding among O on Ru and CO's barrier to burning among O on Rh (with 0.44 of a layer, against the measured 0.5), and the mean absolute error was 0.18 eV (20% of the mean size) in rev-vdW-DF2, 0.33 (37%) in r²SCAN+rVV10, 0.18 (21%) in optB88-vdW and 0.27 (30%) in RPBE. These are too few for a pass.", "A lower arrangement may exist. A fragment that is no step's reactant has seldom had such a start.", "Of 161 random states and tops on covered faces, a search twice as long from another seed found one lower by over 0.1 eV for 29 (18%), by 1.12 eV at most, and only a higher one for 25. It found one for 1 of the 2 that had none.", "In 14 random cases with no spin in the narrower cells, VASP's r²SCAN+rVV10 gave the saddles' heights over their two ends within 0.008 eV of this program's on average (1.0% of their mean size), and 0.04 eV at worst."], "search": "The learned potential PET-MAD relaxed 56 starts, and then 32 changes to the lowest. The starts brought the free molecule down onto the layer or into a hole in it, or took its poses from the clean face, so a lower form may lie behind a barrier. Some were set aside, as it broke up (1 start). Another learned potential relaxed the lowest again. DFT relaxed 3 of the proposed structures.", "reaction": "Ru(CO)4(g) → Ru(CO)4*", "its_energy_eV": {"covered": {"rev-vdW-DF2": -2.33, "r²SCAN+rVV10": -2.62, "optB88-vdW": -2.35, "RPBE": -0.08, "range": "2.54 eV, 138% of their mean size (0.29 eV without RPBE)", "signs": "agree"}, "clean": {"rev-vdW-DF2": -3.34, "r²SCAN+rVV10": -3.69, "optB88-vdW": -3.24, "RPBE": -1.85}}, "rise_from_the_clean_face_eV": {"rev-vdW-DF2": 1.01, "r²SCAN+rVV10": 1.07, "optB88-vdW": 0.9, "RPBE": 1.77, "range": "0.87 eV, 73% of their mean size (0.17 eV without RPBE)", "signs": "agree"}, "entrance": "PET-MAD pressed the molecule through the layer onto the slab and lifted it off in several ways, and DFT relaxed only the highest point of the lowest one or two, with the height of its centre held and springs that keep its bonds from stretching far, which can raise it. A point whose layer then moved by over 0.8 Å is passed over, so the easiest way in may be lower. It lay 4.9 Å from the slab, and at -0.74 eV against the free molecule in rev-vdW-DF2. So no clear barrier over the gas was seen, but the potential may hide one further in. The layer moved by up to 0.8 Å in that relaxation, so a point further in may lie higher.", "in_rev-vdW-DF2": {"bonded": "Ru to 2 Ru and 2 Si; C to 1 Ru (×2)", "bonded_on_the_clean_face": "Ru to 2 Ru and 2 Si; C to 1 Ru (×2)", "bonds_to_the_slab_Å": {"Ru1–Si(s)": [2.44, 2.55], "Ru1–Ru(s)": [2.89, 2.89], "C4–Ru(s)": [2.1], "C8–Ru(s)": [2.1]}, "own_bonds_Å": {"Ru1–C2": 1.96, "C2–O3": 1.15, "Ru1–C4": 2.12, "C4–O5": 1.17, "Ru1–C6": 1.91, "C6–O7": 1.15, "Ru1–C8": 2.12, "C8–O9": 1.17}, "bader_charge_e": -0.47, "bader_charges_e": {"Ru1": 0.43, "C2": 0.97, "O3": -1.1, "C4": 0.8, "O5": -1.1, "C6": 0.96, "O7": -1.11, "C8": 0.8, "O9": -1.1}, "work_function_eV": {"the_layer_alone": 4.88, "with_it": 5.61}, "wavenumbers_cm-1": "79 82 86 101 109 109 116 131 156 195 212 296 353 355 360 385 396 412 450 461 465 521 527 1820 1841 1976 2015", "to_the_nearest_spectators_Å": ["C2–I(l) 3.37", "C2–I(l) 3.37", "O5–I(l) 3.45"], "structure_Å": "Ru1 0.00 0.00 2.01; C2 -0.66 -0.94 3.60; O3 -0.88 -1.25 4.69; C4 -1.72 1.24 2.15; O5 -2.27 1.79 3.03; C6 0.88 1.24 3.18; O7 1.36 1.94 3.96; C8 1.74 -1.21 2.15; O9 2.45 -1.55 3.03; Si(s) -0.99 -1.40 0.12; Si(s) 0.81 1.15 0.02; Ru(s) -1.84 1.09 0.06; Ru(s) 1.64 -1.37 0.06; I(l) -3.82 -1.66 2.65; I(l) -0.30 -4.15 2.65; I(l) -5.65 1.90 2.33"}, "doubts": ["Some of these results are doubtful; see the notes after them."], "notes_on_the_results": {"doubts": ["On PET-MAD 27 of 112 starts of Ru(CO)4* on the clean face broke up, so it may split as it lands. Its state is only the lowest that stayed whole."]}, "run_times": ["a search for a fragment's layers with the learned potential PET-MAD (74 atoms): 927 s on 16 vCPUs (AMD EPYC).", "anneals by molecular dynamics, and relaxations with a learned potential, and not DFT (68 atoms): 90 s on one shared H100.", "relaxations with a learned potential, and not DFT, 2 runs (68 to 77 atoms): 1 s each on one shared H100.", "rev-vdW-DF2 relaxation of a slab in our DFT code, 7 runs (68 to 77 atoms): 54 to 281 s each on 16 vCPUs (AMD EPYC, Intel Xeon).", "rev-vdW-DF2 single point on a slab in our DFT code, with a search for lower electronic states, 5 runs (68 to 77 atoms): 21 to 442 s each on 16 vCPUs (AMD EPYC, Intel Xeon).", "a search for a fragment's poses with the learned potential PET-MAD (73 atoms): 1,102 s on 16 vCPUs (AMD EPYC).", "a search for a fragment's poses among spectators with the learned potential PET-MAD (77 atoms): 580 s on 16 vCPUs (AMD EPYC).", "r²SCAN+rVV10 single point on a slab in our DFT code, with a search for lower electronic states, 3 runs (68 to 77 atoms): 83 to 183 s each on 16 vCPUs (AMD EPYC, Intel Xeon).", "optB88-vdW single point on a slab in our DFT code, with a search for lower electronic states, 3 runs (68 to 77 atoms): 41 to 123 s each on 16 vCPUs (AMD EPYC, Intel Xeon).", "RPBE single point on a slab in our DFT code, with a search for lower electronic states, 3 runs (68 to 77 atoms): 24 to 33 s each on 16 vCPUs (AMD EPYC).", "rev-vdW-DF2 force constants of an adsorbate by finite differences in our DFT code, 2 runs (77 atoms): 502 to 611 s each on 16 vCPUs (Intel Xeon).", "rev-vdW-DF2 relaxation with a molecule's height held in our DFT code, with the learned potential PET-MAD choosing the steps, 2 runs (77 atoms): 79 to 228 s each on 16 vCPUs (AMD EPYC)."]}